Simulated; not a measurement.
{"formula": "Zr4GeSb7", "space_group": "Pm", "property": "plasma frequency and Fermi velocity", "method": {"name": "r²SCAN", "program": "The DFT code and BoltzTraP2 26.3.1", "known_error": "In our tests on 28 metals, its plasma frequencies missed the measured ones by 13% in the median and were mostly too high, most of all in the magnets Fe and FeSn, at 1.7 and 2.6 times the measured."}, "notes": ["BoltzTraP2 interpolated the bands from 1472 irreducible k-points. The sums over the Fermi surface are at 300 K, without spin–orbit coupling. The plasma frequency is Drude's, unscreened. All electrons are taken to have one mean free path λ, which isn't calculated. Correlations that make electrons heavier are left out."], "values": {"plasma_frequency_eV": 2.52, "rms_fermi_velocity_1e5_m_per_s": 4.58, "resistivity_times_mean_free_path_1e-16_ohm_m2": 37.7, "lowest_plasma_frequency_eV": 1.07, "highest_plasma_frequency_eV": 3.26, "resistivity_times_mean_free_path_along_best_axis_1e-16_ohm_m2": 23.4, "resistivity_times_mean_free_path_along_worst_axis_1e-16_ohm_m2": 165}, "structure": {"cell": {"a": 7.336, "b": 3.979, "c": 9.663, "beta": 90.42}, "sites": [["Zr", "1a", 0, 0, 0], ["Zr", "1a", 0.4935, 0, 0.1722], ["Zr", "1b", 0.019, 0.5, 0.5052], ["Zr", "1b", 0.5192, 0.5, 0.6825], ["Ge", "1a", 0.3909, 0, 0.8854], ["Sb", "1a", 0.3283, 0, 0.4908], ["Sb", "1a", 0.8328, 0, 0.6964], ["Sb", "1a", 0.888, 0, 0.294], ["Sb", "1b", 0.1471, 0.5, 0.8016], ["Sb", "1b", 0.1864, 0.5, 0.1902], ["Sb", "1b", 0.6243, 0.5, 0.3854], ["Sb", "1b", 0.6767, 0.5, 0.9814]], "relaxed_in": "r²SCAN", "starting_structure": "a calculated one from the Materials Project"}, "ground_state": {"method": "r²SCAN", "program": "dft", "energy_above_hull_meV_per_atom": 2, "magnetic_order": "none"}, "notes_on_the_results": {"notes": ["The plasma frequency is 3.26 eV along b, 2.70 along a and 1.07 along c, with a root mean square of 2.52. On their own k-mesh, these sums have 0.27 states per eV and atom at the Fermi level.", "The resistivity times λ is 23.4 × 10⁻¹⁶ Ω m² along b, 32.4 along a and 165 along c, with a harmonic mean of 37.7."]}, "run_times": {"this_property": ["r²SCAN single point with band energies, 5 runs (12 atoms, 168 k-points): from 36 s (bands at 80 k-points) to 3.2 min (bands at 320 k-points) on 4 vCPUs, summing to 10 min.", "r²SCAN single point with band energies, 2 runs (12 atoms, 168 k-points): 32 s (bands at 320 k-points) and 98 s (bands at 1,472 k-points) on 16 vCPUs (AMD EPYC).", "BoltzTraP2, band interpolation and Boltzmann transport, 4 runs (12 atoms): from 2 s (5 bands, 80 irreducible k-points) to 11 s (8 bands, 1,472 irreducible k-points) on 4 vCPUs (AMD EPYC), summing to 19 s.", "Together these used 76 vCPU-minutes."]}}